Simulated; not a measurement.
{"formula": "Pb5ZrTi4O15", "space_group": "Cmm2", "property": "Bader charges", "method": {"name": "r²SCAN, with Bader's analysis of the density", "program": "our DFT code", "known_error": "In our tests on over 100 crystals, our DFT code's and VASP's mean charges of an element differed by 0.01 e in the median, and by about 0.3 e at most, in perchlorates, where our DFT code's match a calculation with all the electrons."}, "notes": ["Sites are numbered by element in the order of the structure's list, and are given only where an element's atoms differ by 0.05 e or more.", "A Bader charge is not an oxidation state: in a salt it's usually smaller, and in an alloy it also counts how the atoms share the space.", "Our own script averages the atoms' charges, and gives any maximum of the density on a bond between two like atoms of a non-metal or metalloid to those atoms.", "The values leave out spin–orbit coupling.", "The remaining notes are on the crystal's structure and ground state.", "The gap in r²SCAN is typically 20 to 30% too narrow, by our tests."], "structure": {"cell": {"a": 5.527, "b": 27.648, "c": 4.378}, "sites": [["Pb", "2a", 0, 0, 0], ["Pb", "4e", 0, 0.2004, -0.0058], ["Pb", "4e", 0, 0.3974, 0.9962], ["Zr", "2b", 0, 0.5, 0.4432], ["Ti", "4e", 0, 0.1026, 0.4478], ["Ti", "4e", 0, 0.2991, 0.4461], ["O", "2b", 0, 0.5, 0.8927], ["O", "4c", 0.25, 0.25, 0.3508], ["O", "4e", 0, 0.103, 0.8462], ["O", "4e", 0, 0.2997, 0.8445], ["O", "8f", 0.2403, 0.0529, 0.3519], ["O", "8f", 0.2484, 0.3485, 0.3479]], "relaxed_in": "r²SCAN", "starting_structure": "a calculated one from the Materials Project"}, "values": {"mean_charges_e": {"Pb": 1.42, "Zr": 2.63, "Ti": 2.29, "O": -1.26}, "charges_of_unlike_sites_e": {"O1": -1.34, "O2": -1.27, "O3": -1.18, "O4": -1.17, "O5": -1.3, "O6": -1.28}, "mean_basin_volumes_Å3": {"Pb": 20.0, "Zr": 10.2, "Ti": 7.3, "O": 13.0}}, "ground_state": {"method": "r²SCAN", "program": "our DFT code", "energy_above_hull_meV_per_atom": 10, "magnetic_order": "none"}, "run_times": {"this_property": ["Our DFT code, r²SCAN single point with Bader charges (25 atoms, 120 k-points): 18 s on 16 vCPUs (AMD EPYC)."]}}